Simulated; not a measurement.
{"formula": "KNa2AuO2", "space_group": "Pnnm", "property": "electronic permittivity and Born charges", "method": {"name": "HSE06 perturbation theory, with the ions held, on the structure from r²SCAN", "program": "dft", "known_error": "In our tests of HSE06 on 19 crystals without moments, the electronic permittivity was typically 2% from the measured one, and at worst 35% too low."}, "notes": ["The indices and the reflectance, at normal incidence, hold well below the gap and above the vibrations, and the polarisability is by Clausius and Mossotti's relation. A single permittivity is a mean over directions, and the single index and the reflectance follow from the mean electronic permittivity. The principal indices are listed lowest first, and the birefringence is their spread.", "Tensors have x along a and y in the plane of a and b, and a Born tensor is that of the atom at its site's listed position, with a row for each direction of the field.", "The structure's stability wasn't tested in HSE06.", "The values leave out spin–orbit coupling.", "The remaining notes are on the crystal's structure and ground state.", "In our tests on compounds of Rh, Ir, Pd, Pt or Au with oxygen or a halogen, the gap in r²SCAN was typically 30 to 50% narrower than HSE06's, which may itself be too wide.", "With spin–orbit coupling a gap in r²SCAN is usually too narrow, so it needn't be nearer the real one than the gap without."], "structure": {"cell": {"a": 5.476, "b": 10.006, "c": 3.914}, "sites": [["K", "2a", 0, 0, 0], ["Na", "4g", 0.4104, 0.2304, 0], ["Au", "2c", 0, 0.5, 0], ["O", "4g", 0.249, 0.6477, 0]], "relaxed_in": "r²SCAN", "starting_structure": "a measured one from the Crystallography Open Database"}, "values": {"electronic_permittivity": 3.18, "refractive_index": 1.78, "principal_refractive_indices": [1.764, 1.777, 1.806], "birefringence": 0.041, "reflectance_below_the_gap": 0.079, "electronic_polarisability_Å3_per_formula_unit": 10.8, "electronic_permittivity_tensor": [[3.16, 0, 0], [0, 3.26, 0], [0, 0, 3.11]], "born_charges_e": [{"site": "K", "mean": 1.17, "tensor": [[1.37, 0.27, 0], [0.02, 0.91, 0], [0, 0, 1.24]]}, {"site": "Na", "mean": 1.07, "tensor": [[0.97, -0.01, 0], [0.06, 1.22, 0], [0, 0, 1.01]]}, {"site": "Au", "mean": 0.08, "tensor": [[0.45, 1.5, 0], [1.58, 0.72, 0], [0, 0, -0.93]]}, {"site": "O", "mean": -1.69, "tensor": [[-1.88, -0.66, 0], [-0.82, -2.04, 0], [0, 0, -1.16]]}]}, "ground_state": {"method": "r²SCAN", "program": "dft", "energy_above_hull_meV_per_atom": 0, "magnetic_order": "none"}, "run_times": {"this_property": ["HSE06 single point (12 atoms, 24 k-points): 9 s on 16 vCPUs (AMD EPYC).", "HSE06 DFPT permittivity and Born charges with their ground state (12 atoms, 24 k-points, further k-points of its own for the field's response): 57 s on 16 vCPUs (AMD EPYC).", "Together these used 18 vCPU-minutes."]}}